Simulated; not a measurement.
{"formula": "SnTaF7", "space_group": "P2_1/m", "property": "orbital make-up of the electronic states", "method": {"name": "r²SCAN, with Löwdin's projections of the states", "program": "our DFT code", "known_error": "In our tests on 61 crystals, our DFT code and VASP agreed within 0.05 eV on a centre and 1 point on a share nine times in ten, but another choice of orbitals often changes a share by 10 to 60% of itself, and typically moves a centre by 0.1 eV, or by 0.3 for an early metal's d and 0.7 for a metal's p."}, "notes": ["Our DFT code projects the states on free atoms' orbitals, made orthogonal by Löwdin's method, and our own script averages over energy, so counts and shares are approximate.", "A shell's centre is the mean energy of the middle 80% of its filled states, over all its element's atoms, and its marks are the means around their 10% and 90% points. Its count includes its share of the bonds, so a formally empty shell has one too.", "What a shell has below the lowest energy that is counted, as in the 2s bands of N, O and F, is left out, so its count can be short.", "Energies are from the valence-band top, and states are counted down to −12 eV, or −17 for Sn 5s. A shell may have gaps between its marks, so its centre is a mean and needn't be a level. Weight in a distant band can pull a mark far out, and the centre too.", "The shares of the highest filled and the lowest empty state are means over any states that are degenerate with them. Those within 0.3 eV can differ, since a flatter band nearby can outweigh that state.", "The rest of the states lies in shells that aren't named, such as most elements' outer s, or in no orbital, as between the atoms. Most metals' empty p shells aren't projected on, so their neighbours' counts and shares take in part of that weight.", "These states are calculated without spin–orbit coupling, which would split Sn 5p and Ta 5d.", "The remaining notes are on the crystal's structure and ground state.", "The gap of a halide in r²SCAN is typically 25 to 35% too narrow, by our tests.", "With spin–orbit coupling a gap in r²SCAN is usually too narrow, so it needn't be nearer the real one than the gap without."], "caution": "The crystal's structure or ground state is in some doubt; see the notes after the results.", "values": {"filled_shells": {"Sn 5s": {"electrons_per_atom": 1.8, "centre_eV": -2.3, "lower_mark_eV": -6.8, "upper_mark_eV": -0.1}, "Sn 5p": {"electrons_per_atom": 0.7, "centre_eV": -3.92, "lower_mark_eV": -5.7, "upper_mark_eV": -0.3}, "Ta 5d": {"electrons_per_atom": 2.0, "centre_eV": -5.19, "lower_mark_eV": -5.9, "upper_mark_eV": -3.9}, "F 2p": {"electrons_per_atom": 5.5, "centre_eV": -3.52, "lower_mark_eV": -5.5, "upper_mark_eV": -2.1}}, "shares_within_0.3_eV_of_the_valence_band_top_percent": {"Sn 5s": 54, "F 2p": 35, "Sn 5p": 6, "Ta 5d": 3, "the rest": 3}, "shares_within_0.3_eV_of_the_conduction_band_bottom_percent": {"Ta 5d": 71, "F 2p": 19, "Sn 5p": 4, "the rest": 5}, "shares_of_the_highest_filled_state_percent": {"Sn 5s": 54, "F 2p": 36, "Sn 5p": 6, "Ta 5d": 2, "the rest": 2}, "shares_of_the_lowest_empty_state_percent": {"Ta 5d": 66, "Sn 5p": 15, "F 2p": 14, "the rest": 5}}, "structure": {"cell": {"a": 5.009, "b": 7.32, "c": 6.743, "beta": 92.66}, "sites": [["Sn", "2e", -0.0715, 0.25, 0.323], ["Ta", "2e", 0.4555, 0.25, 0.7972], ["F", "2e", 0.1607, 0.25, 0.9637], ["F", "2e", 0.5815, 0.25, 0.5115], ["F", "2e", 0.6205, 0.25, 0.0806], ["F", "4f", 0.2096, 0.0693, 0.6578], ["F", "4f", 0.3179, 0.545, 0.1981]], "relaxed_in": "r²SCAN", "starting_structure": "a calculated one from the Open Quantum Materials Database"}, "ground_state": {"method": "r²SCAN", "program": "our DFT code", "energy_above_hull_meV_per_atom": 0, "magnetic_order": "none"}, "notes_on_the_results": {"notes": ["The remaining notes are on the crystal's structure and ground state.", "The crystal's relaxation moved far from the starting structure."]}, "run_times": {"this_property": ["Our DFT code, r²SCAN single point with density of states (18 atoms, 80 k-points, 792-point k-mesh for the density of states): 36 s on 16 vCPUs (AMD EPYC)."]}}